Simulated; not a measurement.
{"formula": "Cs2ZnGe3S8", "space_group": "P2_1/c", "property": "the gap in a hybrid whose exact exchange follows the crystal's screening at every distance", "method": {"name": "a range-separated dielectric-dependent hybrid, starting from the crystal as relaxed in r²SCAN+rVV10", "program": "dft", "run_in": "DD-RSH-CAM with r²SCAN's spin–orbit coupling", "in_general": "DD-RSH-CAM (Chen et al., 2018, Phys. Rev. Materials 2, 073803) has full exact exchange at short range, and at long range a share 1/ε∞, by r²SCAN. Elements beyond Ni bring spin–orbit coupling, except beside some lanthanides. Zero-point motion is omitted. On 37 semiconductors without O or Cu, at measured cells, its mean error was 0.16 eV, and plain HSE06's 0.22. Many oxides' gaps are 0.5 to 1 eV too wide. The DFT code gives the permittivity, the screening and the levels. Our own scripts fit the range, and find the band edges, taking levels between the k-mesh's points from a like hybrid of shorter range."}, "caution": "Some of these results are doubtful; see the notes after them.", "structure": {"cell": {"a": 7.254, "b": 16.974, "c": 15.147, "beta": 125.58}, "sites": [["Cs", "4e", 0.1738, 0.0588, 0.3909], ["Cs", "4e", 0.2118, 0.6523, 0.4404], ["Zn", "4e", 0.1977, 0.1462, 0.7375], ["Ge", "4e", 0.3107, 0.6467, 0.7697], ["Ge", "4e", 0.4689, 0.0217, 0.1966], ["Ge", "4e", 0.4718, 0.6843, 0.207], ["S", "4e", 0.1984, 0.6453, 0.8757], ["S", "4e", 0.1578, 0.5433, 0.6508], ["S", "4e", 0.157, 0.7501, 0.1521], ["S", "4e", 0.3261, 0.0333, 0.8474], ["S", "4e", 0.317, 0.2358, 0.3357], ["S", "4e", 0.3515, 0.1417, 0.12], ["S", "4e", 0.3463, 0.5638, 0.1297], ["S", "4e", 0.32, 0.1483, 0.6264]], "relaxed_in": "r²SCAN+rVV10", "starting_structure": "a calculated one from the Open Quantum Materials Database"}, "values": {"band_gap_by_DD-RSH-CAM_in_eV": 4.23, "excess_of_the_least_direct_gap_over_the_band_gap_by_DD-RSH-CAM_in_eV": null, "electronic_permittivity_by_r²SCAN": 4.28, "inverse_range_of_the_screening_in_Å⁻¹": 1.21}, "notes_on_the_results": {"notes": ["The DFT code calculated the crystal as relaxed in r²SCAN+rVV10, with no atom moved, and made its orbitals self-consistent in the dielectric-dependent hybrid DD-RSH-CAM. Here its share of exact exchange falls from 100% at short range to 23.4% at long range, and the rest is PBE's. The share is half way down when two electrons are 0.39 Å apart.", "The share at long range is the inverse of the electronic permittivity, which by perturbation theory in r²SCAN is 4.28, the mean of the principal values 3.65, 4.41 and 4.78.", "The inverse range, μ = 1.21 Å⁻¹, is fitted to the screening, as calculated at 3436 wavevectors in the random-phase approximation on r²SCAN's bands.", "Band gap in DD-RSH-CAM, with r²SCAN's change from spin–orbit coupling: 4.23 eV. Without the coupling the band gap is 4.23 eV, indirect, from a point near k = (0.5, 0, −0.72) to Γ. The least direct gap is 4.29 eV, at Γ. Here k is in the reciprocal axes of the conventional cell.", "The hybrid's own run with the coupling didn't finish, so the change that the coupling makes is r²SCAN's. Where that change is large, the gap may be up to 0.2 eV too wide. Whether it is direct with the coupling isn't known."], "on_the_method": {"caveats": ["The hybrid's own run with the coupling didn't finish, so the change that the coupling makes is r²SCAN's. Where that change is large, the gap may be up to 0.2 eV too wide."]}}, "run_times": {"this_calculation": ["r²SCAN DFPT permittivity and Born charges with their ground state (56 atoms, 12 k-points, further k-points of its own for the field's response): 2.5 min on 16 vCPUs (Intel Xeon).", "RPA@r²SCAN dielectric matrix at one q-point with its ground state (56 atoms, 2 k-points, 6,327 empty bands, 100 eV screening cutoff): 2.8 h on 16 vCPUs (Intel Xeon).", "DD-RSH-CAM single point (56 atoms, 4 k-points): 5.1 min on 32 vCPUs (Intel Xeon).", "DD-RSH-CAM's screened stand-in single point with band energies (56 atoms, 4 k-points, bands at 7 k-points): 58 min on 32 vCPUs (AMD EPYC).", "r²SCAN+SOC single point with band energies (56 atoms, 6 k-points, with a search for the band edges over many further k-points): 1.8 min on 16 vCPUs (AMD EPYC).", "The DFT code, check of an input that wasn't run, unfinished: 59 s on 32 vCPUs (Intel Xeon).", "r²SCAN single point, 2 runs (56 atoms): 27 s (8 k-points) and 47 s (36 k-points) on 16 vCPUs (Intel Xeon).", "r²SCAN single point with band energies, 3 runs (56 atoms, 8 k-points): from 26 s (bands at 17 k-points) to 2.3 min (bands at 34 k-points) on 16 vCPUs, summing to 3.4 min.", "Together these used 82 vCPU-hours."]}}